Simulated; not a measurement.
{"formula": "Hf2SnC", "space_group": "P6_3/mmc", "property": "the elastic constants, and the bulk, shear and Young's moduli", "method": {"name": "small strains, starting from the crystal as relaxed in PBE+D3", "program": "our DFT code", "run_in": "PBE+D3", "as_run": ["Our DFT code strained the relaxed crystal, in PBE+D3."], "in_general": "The cell is strained slightly along each independent direction, its atoms are relaxed, and the elastic constants are read from the stresses, in the ground state's own method and magnetic order. The moduli are Hill's means for a dense polycrystal at 0 K. They say how a perfect crystal gives at first, and nothing of when it yields or breaks. Our DFT code, VASP or ABINIT gives the forces and stresses, and our own scripts fit the constants to them. Outside our DFT code they also relax the atoms, and they correct VASP's stress for its cutoff."}, "notes": ["Our DFT code strained the relaxed crystal, in PBE+D3."], "values": {"bulk_modulus_in_GPa": 148, "shear_modulus_in_GPa": 93, "Young's_modulus_in_GPa": 232}, "structure": {"cell": {"a": 3.303, "c": 14.443}, "sites": [["Hf", "4f", "1/3", "2/3", 0.5855], ["Sn", "2c", "1/3", "2/3", 0.25], ["C", "2a", 0, 0, 0]], "relaxed_in": "PBE+D3", "starting_structure": "a calculated one from the Materials Project"}, "notes_on_the_results": {"notes": ["Elastic constants in GPa (atoms relaxed under strains of about 2%, x along a and y in the plane of a and b): C₁₁ = 259, C₁₂ = 65.1, C₁₃ = 108, C₃₃ = 257, C₄₄ = 106.", "A polycrystal, by Hill's mean: bulk modulus 148 GPa, shear modulus 93.5 GPa, Young's modulus 232 GPa, Poisson's ratio 0.24."]}, "run_times": {"this_calculation": ["Our DFT code, PBE+D3 relaxation in a fixed cell for the elastic constants, 4 runs (8 atoms, 2,000 k-points): from 11 s (3 steps) to 60 s (4 steps) on 16 vCPUs, summing to 2.5 min."]}}